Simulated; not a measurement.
{"formula": "Ag3CrCl8", "space_group": "C222", "property": "Bader charges", "method": {"name": "r²SCAN+U+rVV10 (U = 1 eV on Cr), with Bader's analysis of the density", "program": "our DFT code", "known_error": "In our tests on over 100 crystals, our DFT code's and VASP's mean charges of an element differed by 0.01 e in the median, and by about 0.3 e at most, in perchlorates, where our DFT code's match a calculation with all the electrons."}, "notes": ["Sites are numbered by element in the order of the structure's list, and are given only where an element's atoms differ by 0.05 e or more.", "A Bader charge is not an oxidation state: in a salt it's usually smaller, and in an alloy it also counts how the atoms share the space.", "Our own script averages the atoms' charges, and gives any maximum of the density on a bond between two like atoms of a non-metal or metalloid to those atoms.", "Electrons between the atoms, as in an electride, count as an atom's unless the density has a maximum there.", "The remaining notes are on the crystal's structure and ground state.", "r²SCAN+U+rVV10 can choose the wrong magnetic order, or give one to a crystal that really has none."], "caution": "The crystal's structure or ground state is in some doubt; see the notes after the results.", "values": {"mean_charges_e": {"Ag": 0.79, "Cr": 1.67, "Cl": -0.5}, "charges_of_unlike_sites_e": {"Ag1": 0.83, "Ag2": 0.77, "Cl1": -0.43, "Cl2": -0.51, "Cl3": -0.54}, "mean_basin_volumes_Å3": {"Ag": 17.1, "Cr": 9.1, "Cl": 27.3}}, "structure": {"cell": {"a": 7.042, "b": 10.723, "c": 7.454}, "sites": [["Ag", "2a", 0, 0, 0], ["Ag", "4k", 0.25, 0.25, 0.7513], ["Cr", "2d", 0, 0, 0.5], ["Cl", "4g", 0, 0.229, 0], ["Cl", "4h", 0, 0.2211, 0.5], ["Cl", "8l", 0.2407, -0.0017, 0.7193]], "relaxed_in": "r²SCAN+U+rVV10 (U = 1 eV on Cr)", "starting_structure": "a calculated one from the Alexandria database"}, "ground_state": {"method": "r²SCAN+U+rVV10", "program": "our DFT code", "energy_above_hull_meV_per_atom": 38, "magnetic_order": "ferrimagnetic"}, "notes_on_the_results": {"notes": ["The remaining notes are on the crystal's structure and ground state.", "The crystal comes out as a metal with its U, which suits insulators: a U favours moments, and an order of charges or orbitals that would open a gap can be missed."]}, "run_times": {"this_property": ["Our DFT code, r²SCAN+U+rVV10 single point with Bader charges (12 atoms, 384 k-points, spin-polarised): 95 s on 16 vCPUs (Intel Xeon)."]}}